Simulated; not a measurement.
{"step": "CH3N(CH2)CHCHNCH3* → CH3N(CH)CHCHNCH3* + H*", "face": "CoSi(100)", "about": "Part of a network of reactions for the thermal atomic layer deposition of CoSi on itself. The slab was cut from the crystal at rev-vdW-DF2's lattice (a = 4.419 Å), and is 7.5 Å thick, with its lowest 50% of atoms held and Co and Si outermost. In rev-vdW-DF2 it had the lowest surface energy, by only 1 to 3%, of 29 endings of 6 low-index faces that aren't polar, each in its smallest cell, at chemical potentials midway between those of the film's equilibria with its two neighbouring solids. In rev-vdW-DF2's tests of this slab with Cl, CO and an adatom, a finer k-mesh than the energies' moved an energy of adsorption by up to 0.008 eV (0.5%), a wider cell (where the site was the same) by 0.005 eV (0.3%), and more held layers by 0.01 eV (0.7%), where the percentages are of those energies' mean size. The clean slab has no moment in rev-vdW-DF2, but r²SCAN+rVV10 has a magnetic state that is 20 meV an atom lower, which isn't used.", "method": "Plane-wave PAW DFT in our DFT code. rev-vdW-DF2 made the structures and vibrations, from starts that learned potentials proposed, and r²SCAN+rVV10, optB88-vdW and RPBE are single points on those structures. optB88-vdW is close kin to rev-vdW-DF2, so their agreement shows little, and RPBE has no dispersion, so it binds large fragments too weakly. A star marks what is adsorbed. Each fragment is alone in its cell on a clean face, where a film that grows is crowded and rough. Energies are electronic, with no zero-point energy unless they say so. The slab is Co48Si48, with its lowest 48 atoms held, in a cell of 1.17 nm² by 25 Å, with a dipole correction. Its k-mesh is 2×2 shifted for structures and 3×3 for energies, which are extrapolated from a Gaussian smearing of 0.2 eV. Each energy had a search for lower electronic states. rev-vdW-DF2's also tested for a magnet, and the other methods have spin only where it found one. Wavenumbers are with the slab held still, so by the reduced mass the stretch of a bond to one of its atoms is too low, by up to about half where that atom is much the lighter. Reactants and products are each at their lowest found, and apart, from runs that aren't among those timed here. Atoms count as bonded within 1.22 times the sum of their covalent radii plus 0.1 Å, and hollows of different stacking aren't told apart.", "search": "The learned potential PET-MAD began 18 scans and 40 guesses with the bonds half made, and refined the lowest, which it also tried at 24 other places. Another learned potential climbed from 32 copies of the lowest tops. DFT tried 2 of the lowest paths, and a lower one may exist. Moves between sites and conformers are taken to be faster than the step. One calculator jumped between all these structures, which is the likely cause of any warning on its trajectory's energy.", "known_errors": ["Against 15 barriers of small molecules on Ru, Rh, Ir and NiAl, derived from measurements (three are those of functionals that match molecular beams, one of them RPBE), the mean absolute error was 0.41 eV (46% of the mean size) in rev-vdW-DF2, 0.50 (55%) in r²SCAN+rVV10, 0.35 (39%) in optB88-vdW and 0.16 (18%) in RPBE. On average rev-vdW-DF2 put the 7 from the gas 0.56 eV (77%) too low, the 5 splittings on the surface 0.29 eV (31%) too low and the 3 recombinations 0.28 eV (22%) too high. In rev-vdW-DF2, 29 differences between them of over 0.2 eV (0.87 on average) were 58% off, and 86% had the right sign. So rev-vdW-DF2 missed our pass mark (0.2 eV and 25%, with differences under 50% off and 85% right in sign). RPBE met it. Trends between faces are barely tested. No measured case had a halogen, a precursor or a large ligand, or was on Mo or a silicide.", "A random 162 steps were searched again on PET-MAD alone, about three times as hard and from another seed. In rev-vdW-DF2 its top was over 0.1 eV lower (about 14% of a typical barrier) in 24, and that much higher in 11. Only 10 of the lower ones were converged saddles that lead to the products, and those were at most 0.5 eV lower.", "As a test of the program alone, VASP made r²SCAN+rVV10 single points on the same structures for 1099 steps of smaller fragments without spin. Its barriers differed from our DFT code's by a mean 0.004 eV (0.6% of their mean size), and by at most 0.03."], "outcome": "The top is a saddle that was converged on DFT's forces, with a negative curvature along its mode. DFT relaxations from its two sides gave the structures before and after it. Those could stop at 0.05 eV/Å, so either may be a shelf and no true minimum.", "top_above_the_reactants_eV": {"rev-vdW-DF2": 0.6, "r²SCAN+rVV10": 0.62, "optB88-vdW": 0.63, "RPBE": 0.43, "range": "0.20 eV, 35% of their mean size (0.03 eV without RPBE)"}, "reaction_energy_eV": {"rev-vdW-DF2": 0.2, "r²SCAN+rVV10": 0.22, "optB88-vdW": 0.18, "RPBE": -0.05, "range": "0.27 eV, 166% of their mean size (0.04 eV without RPBE)", "signs": "differ, but only by RPBE's"}, "rates": {"about": "By transition-state theory, at kT/h over the highest in free energy of the top and the two sides, with no tunnelling, diffusion or count of equivalent paths. Where two fragments meet, a constant is per site, and is to be multiplied by both coverages. The adsorbate's atoms vibrate harmonically on a rigid slab, with imaginary modes and those under 50 cm⁻¹ raised to that, which understates the entropy of what is loosely bound.", "°C": [200, 300, 400], "forward": {"rev-vdW-DF2_zero_point_change_to_the_top_eV": -0.15, "rev-vdW-DF2_prefactor_over_the_top_at_300_°C_per_s": "2.8e+13", "log10_rate_constant_per_s": {"rev-vdW-DF2": [8.6, 9.5, 10.2], "r²SCAN+rVV10": [8.4, 9.3, 10.0], "optB88-vdW": [8.2, 9.2, 9.9], "RPBE": [10.3, 11.0, 11.4], "range": [2.1, 1.8, 1.5], "range_without_RPBE": [0.4, 0.3, 0.3]}}, "backward": {"rev-vdW-DF2_zero_point_change_to_the_top_eV": -0.02, "rev-vdW-DF2_prefactor_over_the_top_at_300_°C_per_s": "7.0e+12", "log10_rate_constant_per_s": {"rev-vdW-DF2": [8.7, 9.5, 10.0], "r²SCAN+rVV10": [8.7, 9.5, 10.0], "optB88-vdW": [8.2, 9.1, 9.7], "RPBE": [7.8, 8.7, 9.4], "range": [0.9, 0.8, 0.6], "range_without_RPBE": [0.5, 0.4, 0.3]}}}, "in_rev-vdW-DF2": {"apart": {"CH3N(CH2)CHCHNCH3*": "C to 1 Co; N to 1 Co (×2); C to 1 Si", "CH3N(CH)CHCHNCH3*": "C to 1 Co; C to 1 Si; N to 1 Co", "H*": "H to 1 Co and 1 Si"}, "along_the_path": {"before": {"eV_against_the_top_on_the_structures_mesh": -0.38, "parting_C1–H3_Å": 1.1, "bonded": "C to 1 Co; C to 1 Si; N to 1 Co"}, "top": {"eV_against_the_top_on_the_structures_mesh": 0.0, "parting_C1–H3_Å": 1.73, "bonded": "C to 1 Co; H to 1 Co; C to 1 Si; N to 1 Co"}, "after": {"eV_against_the_top_on_the_structures_mesh": -0.03, "parting_C1–H3_Å": 2.1, "bonded": "C to 1 Co; H to 1 Co; C to 1 Si; N to 1 Co"}}, "at_the_top": {"bonds_to_the_slab_Å": {"C1–Co(s)": [1.86], "H3–Co(s)": [1.51], "C9–Si(s)": [1.96], "N13–Co(s)": [1.94]}, "own_bonds_Å": {"C1–N4": 1.33, "N4–C5": 1.46, "N4–C9": 1.46, "C9–C11": 1.48, "C11–N13": 1.29, "N13–C14": 1.47}, "bader_charge_e": -0.62, "bader_charges_e": {"C1": 0.39, "N4": -1.12, "C5": 0.33, "C9": -0.2, "C11": 0.61, "N13": -1.11, "C14": 0.31}, "work_function_eV": {"clean": 4.79, "with_it": 3.33}, "d_band_centre_of_the_bonded_atoms_when_clean_eV": -1.05, "largest_move_of_a_slab_atom_Å": 0.21, "wavenumbers_cm-1": "486i 65 79 132 138 148 185 221 237 266 328 332 375 409 431 468 594 631 725 794 889 917 997 1008 1060 1074 1093 1099 1122 1136 1237 1325 1346 1381 1385 1409 1428 1433 1436 1480 1585 1863 2873 2915 2937 2942 2962 2983 2994 3010 3044", "structure_Å": "C1 0.00 0.00 1.85; H2 -0.74 0.59 2.41; H3 1.13 1.21 1.35; N4 0.38 -1.05 2.56; C5 -0.22 -1.41 3.85; H6 0.55 -1.53 4.62; H7 -0.77 -2.36 3.74; H8 -0.92 -0.62 4.15; C9 1.34 -2.00 1.99; H10 0.92 -3.02 2.05; C11 2.67 -1.96 2.63; H12 2.77 -1.64 3.68; N13 3.73 -2.29 1.96; C14 5.01 -2.28 2.68; H15 5.48 -3.27 2.61; H16 4.87 -2.00 3.74; H17 5.68 -1.56 2.20; Co(s) 0.54 0.53 0.14; Si(s) 1.55 -1.65 0.07; Co(s) 3.73 -2.68 0.06"}}, "run_times": ["a search for a fragment's poses with the learned potential PET-MAD (113 atoms): 1,170 s on 16 vCPUs (AMD EPYC).", "a search for a step's saddles with the learned potential PET-MAD (113 atoms): 1,853 s on 16 vCPUs (AMD EPYC).", "rev-vdW-DF2 search for a saddle and its ends in our DFT code, with the learned potential PET-MAD choosing the steps (113 atoms): 928 s on 16 vCPUs (AMD EPYC).", "rev-vdW-DF2 relaxation of a slab in our DFT code (96 atoms): 26 s on 16 vCPUs (AMD EPYC).", "rev-vdW-DF2 single point on a slab in our DFT code, with a search for lower electronic states, 3 runs (96 to 113 atoms): 18 to 706 s each on 16 vCPUs (AMD EPYC).", "r²SCAN+rVV10 single point on a slab in our DFT code, with a search for lower electronic states, 2 runs (96 to 113 atoms): 173 to 225 s each on 16 vCPUs (AMD EPYC).", "optB88-vdW single point on a slab in our DFT code, with a search for lower electronic states, 2 runs (96 to 113 atoms): 42 to 96 s each on 16 vCPUs (AMD EPYC).", "RPBE single point on a slab in our DFT code, with a search for lower electronic states, 2 runs (96 to 113 atoms): 36 to 48 s each on 16 vCPUs (AMD EPYC).", "searches for saddles and their ends with a learned potential, and not DFT (113 atoms): 27 s on one shared H100.", "rev-vdW-DF2 force constants of an adsorbate by finite differences in our DFT code, 3 runs (113 atoms): 686 to 1,007 s each on 16 vCPUs (AMD EPYC)."]}